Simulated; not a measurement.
{"formula": "Ba4Cu3SnO9", "space_group": "Pm-3n", "property": "band gap", "method": {"name": "HSE06, without phonons or spin–orbit coupling, but for the values that name the coupling", "program": "dft", "known_error": "In our tests on nine magnetic oxides of copper, HSE06's gap was always wider than the measured one, by 1.4 eV on average."}, "notes": ["HSE06's band edges were sought on its k-mesh, at points where the ground state's bands lie at or near their edges, and where its own levels pointed to a narrower gap. So a place that symmetry doesn't fix is usually taken from those bands, and is only rough.", "That is with the moments along c, and is only an estimate, since a magnet's band edges may be other states in the two methods.", "Coordinates of k are in the reciprocal axes of the conventional cell.", "The remaining notes are on the crystal's structure and ground state.", "r²SCAN can choose the wrong magnetic order, or give one to a crystal that really has none."], "values": {"band_gap_eV": 2.32, "gap_type": "indirect", "valence_top_at": "near k = (0.5, 0.3, 0)", "conduction_bottom_at": "Γ", "least_direct_gap_eV": 2.76, "least_direct_gap_at": "Γ", "band_gap_with_spin_orbit_eV": 2.32, "sizes_of_the_largest_moments_within_atomic_spheres_μB": {"Cu": 0.66}}, "structure": {"cell": {"a": 7.978}, "sites": [["Ba", "8e", 0.25, 0.25, 0.25], ["Cu", "6b", 0, 0.5, 0.5], ["Sn", "2a", 0, 0, 0], ["O", "6c", 0.25, 0, 0.5], ["O", "12f", 0.2598, 0, 0]], "relaxed_in": "r²SCAN", "starting_structure": "a calculated one from the Materials Project"}, "ground_state": {"method": "r²SCAN", "program": "dft", "energy_above_hull_meV_per_atom": 35, "band_gap_eV": 0.35, "band_gap_with_spin_orbit_eV": 0.35, "magnetic_order": "antiferromagnetic"}, "notes_on_the_results": {"notes": ["Spin–orbit coupling doesn't change the gap in r²SCAN on this structure, and so is taken not to change HSE06's."]}, "run_times": {"this_property": ["HSE06 single point with band energies (34 atoms, 3×3×3 k-mesh, bands at 9 k-points, spin-polarised): 81 s on 32 vCPUs (AMD EPYC)."]}}